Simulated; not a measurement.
{"formula": "CdSnF6", "space_group": "R-3", "property": "point defect", "of": {"defect": "Sb on Sn's site"}, "method": {"name": "HSE06 supercell at one k-point, with the atoms held where r²SCAN left them after a search in PBEsol, and corrected for its size", "program": "VASP 6.6.1, with our DFT code for the band gap and the permittivities, and pydefect 0.10.1 for the correction"}, "notes": ["Charges from +1 to −1 were calculated, in a supercell of 48 atoms whose images lie 9.5 Å apart. There, at one mean-value k-point, away from Γ, VASP relaxed ten defect structures with PBEsol, and then, with r²SCAN, the best at each charge that the defect held. A relaxation stops, often at its first step in the second functional, once it is predicted to gain under 4 meV more in the first or 8 meV in the second, and that gain is counted. One that runs out of steps may have up to 50 meV left. The size correction (after Kumagai and Oba) uses a static permittivity of 5.4 to 6.0 by axis.", "VASP then ran HSE06 on three of the defect's structures and on the perfect cell, with the atoms held. Those are the states that were stable in r²SCAN or might become so, and the hybrid hasn't tested any other charge. The valence-band top is the perfect cell's highest level, moved by r²SCAN's step from its k-point to the true top, and the gap of 6.3 eV is HSE06's by our DFT code. These values leave out spin–orbit coupling, which hardly changes the ground state's gap.", "Only the nearest neighbours are listed, so longer bonds may be left out.", "The remaining notes are on the crystal's structure and ground state.", "The gap of a halide in r²SCAN is typically 25 to 35% too narrow, by our tests."], "caution": "Some of these results are doubtful; see the notes after them.", "values": {"host_band_gap_eV": 6.25, "stable_charges": [1, 0, -1], "transition_levels": [{"charges": "+1/0", "above_valence_band_eV": 5.32, "below_conduction_band_eV": 0.94}, {"charges": "0/-1", "above_valence_band_eV": 5.33, "below_conduction_band_eV": 0.92}]}, "structure": {"cell": {"a": 5.287, "c": 14.849}, "sites": [["Cd", "3a", 0, 0, 0], ["Sn", "3b", 0, 0, 0.5], ["F", "18f", 0.0158, 0.3109, 0.5775]], "relaxed_in": "r²SCAN", "starting_structure": "a calculated one from the Materials Project"}, "ground_state": {"method": "r²SCAN", "program": "our DFT code", "energy_above_hull_meV_per_atom": 0, "magnetic_order": "none"}, "notes_on_the_results": {"notes": ["As the Fermi level rises through the gap, the defect's charge goes from +1 to 0, then −1. (+1/0) lies 5.32 eV above the valence-band top and 0.94 eV below the conduction-band bottom. (0/−1) lies 5.33 eV above the valence-band top and 0.92 eV below the conduction-band bottom.", "Counting from the valence-band top, the study from r²SCAN's energies, in the same gap, has (+1/0) at 5.15 eV; (0/−1) at 5.29 eV.", "At a charge of +1, it has 6 F at 1.89 Å, where Sn had 6 F at 1.97 Å. At a charge of 0, with one unpaired electron and 37% of the atoms' spin on one Sb, it has 6 F at 2.02 Å, where Sn had 6 F at 1.97 Å. At a charge of −1, it has 6 F at 2.12 to 2.19 Å, where Sn had 6 F at 1.97 Å.", "The charge 0 is stable by only 0.01 eV, which is within this method's error, so it may not be stable at all. HSE06 often makes so wide a gap too narrow, by a few tenths of an eV or, in the widest, by over 2 eV, so levels may lie further from one edge or both than is given, and one just inside the true gap may be missed."], "on_the_method": {"known_error": "Twenty donors' levels were 0.13 eV from measured ones on average, but the eight deeper than 0.1 eV were 0.3 off and the worst 1.2."}}, "run_times": {"this_property": ["Our DFT code, r²SCAN single point (8 atoms, 98 k-points): 4 s on 4 vCPUs (AMD EPYC 9R45).", "Our DFT code, HSE06 single point with band energies (8 atoms, 50 k-points, bands at 1 k-point): 19 s on 16 vCPUs (AMD EPYC).", "Our DFT code, r²SCAN single point with band energies (8 atoms, 196 k-points, bands at 4 k-points): 7 s on 4 vCPUs (Intel Xeon).", "Our DFT code, r²SCAN DFPT Γ-point phonons, permittivity and Born charges with their ground state (8 atoms, 98 k-points, further k-points of its own for the field's response): 18 s on 16 vCPUs (AMD EPYC).", "pydefect, finite-size charge corrections, 11 runs: 2 to 3 s each on 4 vCPUs (AMD EPYC), summing to 29 s.", "Its runs, timed or not, include those on the perfect crystal, and the semilocal search for the defect's structures."]}}